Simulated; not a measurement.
{"formula": "CuZnF4", "space_group": "C2/c", "property": "orbital make-up of the electronic states", "method": {"name": "r²SCAN+U (U = 3 eV on Cu), with Löwdin's projections of the states", "program": "our DFT code", "known_error": "In our tests on eleven compounds of Cr to Ni, VASP's U, which acts on other orbitals than our DFT code's, gave the d states 1 to 9 points more of the valence edge, in one made the lowest empty state another band's, and moved the d states' centre up by up to 0.4 eV and the anion's p down by up to 0.6 in the five where those were compared, while another choice of orbitals often changes a share by 10 to 60% of itself."}, "notes": ["Our DFT code projects the states on free atoms' orbitals, made orthogonal by Löwdin's method, and our own script averages over energy, so counts and shares are approximate.", "A shell's centre is the mean energy of the middle 80% of its filled states, over all its element's atoms, and its marks are the means around their 10% and 90% points. Its count includes its share of the bonds, so a formally empty shell has one too.", "What a shell has below the lowest energy that is counted, as in the 2s bands of N, O and F, is left out, so its count can be short.", "In our tests against measurement (in arXiv:1505.05245 and arXiv:2007.11150), r²SCAN put the d states of Zn and Cd 1.6 to 3.2 eV too high.", "Energies are from the valence-band top, and states are counted down to −12 eV, or −17 for Zn 3d. A shell may have gaps between its marks, so its centre is a mean and needn't be a level. Weight in a distant band can pull a mark far out, and the centre too.", "The U lowers the filled states of the shell that it acts on and raises the empty ones, so these figures depend on its size.", "The shares of the highest filled and the lowest empty state are means over any states that are degenerate with them. Those within 0.3 eV can differ, since a flatter band nearby can outweigh that state.", "The rest of the states lies in shells that aren't named, such as most elements' outer s, or in no orbital, as between the atoms. Most metals' empty p shells aren't projected on, so their neighbours' counts and shares take in part of that weight.", "The remaining notes are on the crystal's structure and ground state.", "In our tests on five chlorides and bromides, the gap in r²SCAN with a U was up to 1.5 eV too narrow. We have tested no fluoride, whose gap may be several eV too narrow.", "r²SCAN+U can choose the wrong magnetic order, or give one to a crystal that really has none."], "caution": "The crystal's structure or ground state is in some doubt; see the notes after the results.", "values": {"filled_shells": {"Cu 3d": {"electrons_per_atom": 9.1, "centre_eV": -2.49, "lower_mark_eV": -5.0, "upper_mark_eV": -0.7}, "Zn 3d": {"electrons_per_atom": 10.0, "centre_eV": -2.98, "lower_mark_eV": -4.7, "upper_mark_eV": -1.0}, "F 2p": {"electrons_per_atom": 5.7, "centre_eV": -2.74, "lower_mark_eV": -5.0, "upper_mark_eV": -0.8}}, "shares_within_0.3_eV_of_the_valence_band_top_percent": {"F 2p": 59, "Cu 3d": 24, "Zn 3d": 16, "the rest": 1}, "shares_within_0.3_eV_of_the_conduction_band_bottom_percent": {"Cu 3d": 77, "F 2p": 19, "the rest": 3}, "shares_of_the_highest_filled_state_percent": {"F 2p": 62, "Zn 3d": 19, "Cu 3d": 18, "the rest": 1}, "shares_of_the_lowest_empty_state_percent": {"Cu 3d": 77, "F 2p": 17, "the rest": 5}}, "structure": {"cell": {"a": 10.909, "b": 5.51, "c": 4.904, "beta": 112.86}, "sites": [["Cu", "4c", 0.25, 0.25, 0], ["Zn", "4e", 0, 0.1983, 0.25], ["F", "8f", 0.1077, 0.1052, 0.6779], ["F", "8f", 0.1357, 0.3842, 0.1736]], "relaxed_in": "r²SCAN+U (U = 3 eV on Cu)", "starting_structure": "a calculated one from the Alexandria database"}, "ground_state": {"method": "r²SCAN+U", "program": "our DFT code", "energy_above_hull_meV_per_atom": 34, "magnetic_order": "antiferromagnetic"}, "notes_on_the_results": {"notes": ["The remaining notes are on the crystal's structure and ground state.", "The electrons with a U may settle in several states, and this is the lowest that a search found in this cell."]}, "run_times": {"this_property": ["Our DFT code, r²SCAN+U single point with density of states (24 atoms, 75 k-points, 720-point k-mesh for the density of states, spin-polarised): 2.2 min on 16 vCPUs (AMD EPYC)."]}}